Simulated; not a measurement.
{"subject": "A step of wet etching: the Ge–Ge bond of GeH₂F–GeH₃, attacked in water by water, with 3 further water molecules", "context": "The cluster is a free molecule that stands for one site of germanium, with no lattice to hold it. The etchant is met in rinses and every aqueous bath. Clusters and etchants are crossed systematically, so this needn't be a workable etch, and one step's rate isn't a film's etch rate.", "cluster_smiles": "[F][GeH2:1][GeH3:2]", "etchant_smiles": "[OH2:3]", "numbered_atoms": "1 is the centre, 2 leaves it, and 3 or an atom like it attacks. Protons on N, O, S and halogens are free to move, so the names are of the starting forms.", "total_charge": 0, "method": {"search": "A learned potential (OrbMol-v2), with a correction for the solvent that we fitted to DFT, searched at random for the complexes, intermediates and saddles, with protons passing directly or by way of the other molecules. It kept only paths on which the named etchant breaks the named bond, though a water may bind the centre too, and which leave the cluster's other bonds whole. So an attack by another of the molecules, on another bond or on a capping group may be faster. Most of that search ran on a quicker network that we taught to copy the potential, which then refined the lowest. All structures are closed shells, so no path by way of radicals, or of the solid's own electrons and holes, was searched.", "structures_and_vibrations": "B3LYP-D4 in PySCF, in a C-PCM continuum of water with SMD's radii (but at least 2 Å for metals), then converged the lowest candidates, followed each saddle downhill to both its ends by relaxations in short steps, and gave the vibrations, by differences of its forces. Its basis is def2-SVP on H to F, and def2-TZVP on heavier atoms without the main groups' f functions, with diffuse functions on N, chalcogens and halogens. Every structure, vibration and energy here is from DFT or beyond. ", "energies": "Final energies are single points by PySCF, in the def2-TZVPD basis with density fitting, in SMD's continuum of water at 25 °C, with SMD18's radii for Br and I and at least 2 Å for each metal. Elements past Kr have def2's scalar-relativistic core potentials, and there is no other relativity, no spin–orbit coupling and no counterpoise correction. The second continuum is C-PCM, with 1.2 times the van der Waals radii (1.32 Å for H, and at least 2.4 Å for metals) and no surface tensions. The values in a vacuum are on the same structures. There most ions with two or more negative charges don't bind their last electrons, which only the basis holds in. CCSD(T) is a composite estimate of its basis limit in a vacuum, with ωB97M-V's solvation energy added: Hartree–Fock in quadruple zeta, MP2's correlation extrapolated from triple and quadruple zeta (both by PySCF), and Psi4's DLPNO-CCSD(T) less its local MP2 in triple zeta, with its normal cut-offs, but for a tight one on pairs and looser ones on triples. The bases are jun-cc-pV(n+d)Z for H, B to F and Al to Cl, cc-pwCVnZ for the d block, and aug-cc-pwCVnZ less its highest diffuse shell for the heavier p block, with core potentials from Cu on. The d block's outer cores and the heavier p block's d shells are correlated, and other cores are frozen. On 14 small reactions of ours, the local approximation was 0.014 eV (0.6% of their mean size) from canonical CCSD(T) on average, and at most 0.04 eV (3%), and bound every complex a little too weakly.", "charges_and_bond_orders": "Charges, Wiberg's bond orders (both in intrinsic atomic orbitals) and frontier levels are ωB97M-V's in SMD. Atoms are numbered by their lines in that point's own structure, and angles are in degrees.", "free_energies": "A free energy adds to each method's energy the zero-point and thermal terms of a rigid rotor and harmonic oscillator, with Grimme's free-rotor entropy for soft modes, at 1 mol/L. Each state is the lowest arrangement that was found for it, with no symmetry number or entropy of conformers, so values are for one bond. Changes of conformer and of hydrogen bonds, the moves of protons away from an intermediate's centre or within the reactants' and products' complexes, and a metal's uptake of water are all taken to be fast.", "barriers_and_rates": "The barrier is the largest rise in free energy along the path, from the separate reactants, their complex, or any intermediate that is reached before that rise's top. B3LYP-D4, with estimated thermal terms, judges which minima off the path are so reached. But where such a minimum seemed deep enough to raise the barrier, and its way in lay within about 30 kJ/mol of that top, ωB97M-V at 25 °C settles it for all methods. Every method's barrier is along the path that is lowest by ωB97M-V, which needn't be its own lowest. Rates are Eyring's, with no tunnelling or recrossing. The continuum is that of pure water at 25 °C at every temperature, which is a rough stand-in for a hot or concentrated bath, and its own entropy is counted in the energy. Bringing molecules together costs a gas's entropy here, so a barrier from the separate reactants probably grows too fast with temperature, by roughly 15 kJ/mol in 100 K, and these rates give no reliable activation energy."}, "known_errors": "These calculations missed their check against measurements, in every method. On 31 measured rates of molecules in water, ωB97M-V's barriers are 13 kJ/mol (17%) off on average, which is over a hundredfold in rate. It orders 49 of 53 clearly different pairs of molecules' rates rightly, but its differences are about as far off as the measured ones are large. Against 19 etch rates of Si, Ge and their compounds, each taken as one site's barrier, it's 27 kJ/mol (30%) off, and orders only 16 of 21 clear pairs rightly, so it doesn't predict selectivities. Its 22 activation energies are 30 kJ/mol (51%) too low on average. No molecule tested an oxidation, fluoride's attack on Si, or any bond of Si or Ge but Si–O, and nothing tested HfO₂, ZrO₂, a low-k film or any III–V compound but AlN. For bonds of Ge, ωB97M-V rightly makes SiGe slower than Si in TMAH, but with a barrier 40 kJ/mol (46%) too high. That of Ge in H₂O₂ is 57 (83%) too high, which wrongly makes it slower than Si there, though it really etches far faster. In our own tests, three new searches in place of the one, with an earlier and less thorough way of following them up, moved 102 barriers by 4 kJ/mol (6%) on average, 13 of them by over 10, and by at most 26. Converging and vibrating the structures again in a triple-zeta basis on every atom moved 21 smaller cases' barriers by 1.2 kJ/mol (1.4%) on average, and by at most 4. The forces leave out the grid's response. Adding it, on a finer grid, moved 34 structures' free energies by 0.3 kJ/mol on average (0.4% of a typical barrier), and by at most 3.", "separate_reactants": {"about": "The zero of every level is the cluster alone at 1 mol/L, and the etchant together with its waters at 13.8 mol/L, which is pure water's 55.3 shared among such clusters, each in the continuum.", "cluster": {"centre": "Ge2", "centre's_charge": 0.77, "centre's_neighbours": [{"atoms": "Ge2–Ge3", "group": "GeH₃, which leaves", "length_ang": 2.436, "bond_order": 0.97, "charge": 0.28}, {"atoms": "Ge2–F1", "group": "F", "length_ang": 1.819, "bond_order": 0.58, "charge": -0.62, "hydrogen_bonds_accepted": 0, "angle_from_the_leaving_atom": 106}, {"atoms": "Ge2–H4", "group": "H", "length_ang": 1.54, "bond_order": 0.94, "charge": -0.1, "angle_from_the_leaving_atom": 116}, {"atoms": "Ge2–H5", "group": "H", "length_ang": 1.54, "bond_order": 0.94, "charge": -0.1, "angle_from_the_leaving_atom": 116}], "highest_filled_eV": -9.987, "lowest_empty_eV": 1.102}, "etchant_with_its_waters": {"molecules": "4 H₂O", "highest_filled_eV": -11.552}}, "mechanism": "associative: the centre takes a new group, and the bond breaks afterwards", "lowest_path_found": [{"point": "the reactants' complex", "molecules": "Ge₂H₅F + 4 H₂O", "free_energy_at_25_C_kJ_per_mol": {"ωB97M-V": 22.2, "PBE0-D3(BJ)": 23.0, "r²SCAN-D4": 21.5, "LC-ωPBE-D3(BJ)": 23.1, "ωB97M-V in C-PCM": 21.0}, "energy_without_thermal_terms_by_ωB97M-V_kJ_per_mol": -25.3, "centre": "Ge2", "centre's_charge": 0.73, "centre's_neighbours": [{"atoms": "Ge2–Ge3", "group": "GeH₃, which leaves", "length_ang": 2.434, "bond_order": 0.97, "charge": 0.27}, {"atoms": "Ge2–F1", "group": "F", "length_ang": 1.857, "bond_order": 0.51, "charge": -0.65, "hydrogen_bonds_accepted": 0, "angle_from_the_leaving_atom": 101}, {"atoms": "Ge2–H8", "group": "H", "length_ang": 1.535, "bond_order": 0.94, "charge": -0.1, "angle_from_the_leaving_atom": 119}, {"atoms": "Ge2–H9", "group": "H", "length_ang": 1.535, "bond_order": 0.94, "charge": -0.1, "angle_from_the_leaving_atom": 119}], "imaginary_modes_counted_as_real_per_cm": ["14i"]}, {"point": "saddle 1", "what": "Between the two ends of its descents, Ge2–O5 forms, H13 moves from O4 to O6 and H15 moves from O5 to O4.", "unstable_mode_per_cm": "178i", "that_mode_mostly_changes": ["O4–H13", "O6–H13"], "free_energy_at_25_C_kJ_per_mol": {"ωB97M-V": 87.9, "PBE0-D3(BJ)": 77.5, "r²SCAN-D4": 68.5, "LC-ωPBE-D3(BJ)": 82.9, "ωB97M-V in C-PCM": 90.3}, "energy_without_thermal_terms_by_ωB97M-V_kJ_per_mol": 42.6, "note": "By ωB97M-V, with the thermal terms, it lies under a neighbouring minimum, and so is no barrier from that side.", "centre": "Ge2", "centre's_charge": 0.73, "centre's_neighbours": [{"atoms": "Ge2–Ge3", "group": "GeH₃, which leaves", "length_ang": 2.434, "bond_order": 0.96, "charge": 0.24}, {"atoms": "Ge2–F1", "group": "F", "length_ang": 1.98, "bond_order": 0.38, "charge": -0.73, "hydrogen_bonds_accepted": 0, "angle_from_the_leaving_atom": 92}, {"atoms": "Ge2–O5", "group": "OH", "length_ang": 2.084, "bond_order": 0.4, "charge": -0.84, "hydrogen_bonds_accepted": 2, "angle_from_the_leaving_atom": 91}, {"atoms": "Ge2–H8", "group": "H", "length_ang": 1.538, "bond_order": 0.93, "charge": -0.12, "angle_from_the_leaving_atom": 120}, {"atoms": "Ge2–H9", "group": "H", "length_ang": 1.54, "bond_order": 0.93, "charge": -0.12, "angle_from_the_leaving_atom": 121}], "other_changing_bonds": [{"atoms": "O4–H13", "length_ang": 1.347, "bond_order": 0.31}, {"atoms": "O4–H15", "length_ang": 1.032, "bond_order": 0.65}, {"atoms": "O5–H15", "length_ang": 1.532, "bond_order": 0.2}, {"atoms": "O6–H13", "length_ang": 1.108, "bond_order": 0.53}]}, {"point": "intermediate 1", "what": "an adduct", "molecules": "Ge₂H₆OF⁻ + H₃O⁺ + 2 H₂O", "free_energy_at_25_C_kJ_per_mol": {"ωB97M-V": 88.5, "PBE0-D3(BJ)": 78.3, "r²SCAN-D4": 70.0, "LC-ωPBE-D3(BJ)": 83.5, "ωB97M-V in C-PCM": 92.3}, "energy_without_thermal_terms_by_ωB97M-V_kJ_per_mol": 40.8, "centre": "Ge2", "centre's_charge": 0.73, "centre's_neighbours": [{"atoms": "Ge2–Ge3", "group": "GeH₃, which leaves", "length_ang": 2.436, "bond_order": 0.96, "charge": 0.24}, {"atoms": "Ge2–F1", "group": "F", "length_ang": 1.985, "bond_order": 0.37, "charge": -0.73, "hydrogen_bonds_accepted": 0, "angle_from_the_leaving_atom": 92}, {"atoms": "Ge2–O4", "group": "OH", "length_ang": 2.082, "bond_order": 0.41, "charge": -0.84, "hydrogen_bonds_accepted": 2, "angle_from_the_leaving_atom": 89}, {"atoms": "Ge2–H8", "group": "H", "length_ang": 1.54, "bond_order": 0.93, "charge": -0.12, "angle_from_the_leaving_atom": 121}, {"atoms": "Ge2–H9", "group": "H", "length_ang": 1.54, "bond_order": 0.93, "charge": -0.12, "angle_from_the_leaving_atom": 121}], "imaginary_modes_counted_as_real_per_cm": ["60i"]}, {"point": "saddle 2", "what": "Between the two ends of its descents, Ge2–Ge3 breaks.", "unstable_mode_per_cm": "45i", "that_mode_mostly_changes": ["Ge2–Ge3"], "free_energy_at_25_C_kJ_per_mol": {"ωB97M-V": 149.9, "PBE0-D3(BJ)": 144.8, "r²SCAN-D4": 139.9, "LC-ωPBE-D3(BJ)": 161.9, "ωB97M-V in C-PCM": 163.5}, "energy_without_thermal_terms_by_ωB97M-V_kJ_per_mol": 106.4, "centre": "Ge2", "centre's_charge": 1.19, "centre's_neighbours": [{"atoms": "Ge2–Ge3", "group": "GeH₃, which leaves", "length_ang": 3.35, "bond_order": 0.17, "charge": -0.35}, {"atoms": "Ge2–F1", "group": "F", "length_ang": 1.821, "bond_order": 0.55, "charge": -0.62, "hydrogen_bonds_accepted": 0, "angle_from_the_leaving_atom": 172}, {"atoms": "Ge2–O7", "group": "OH", "length_ang": 1.82, "bond_order": 0.72, "charge": -0.81, "hydrogen_bonds_accepted": 1, "angle_from_the_leaving_atom": 81}, {"atoms": "Ge2–H8", "group": "H", "length_ang": 1.517, "bond_order": 0.92, "charge": -0.08, "angle_from_the_leaving_atom": 86}, {"atoms": "Ge2–H9", "group": "H", "length_ang": 1.521, "bond_order": 0.92, "charge": -0.08, "angle_from_the_leaving_atom": 72}]}, {"point": "intermediate 2", "what": "an intermediate with the bond broken and a new group on the centre", "molecules": "GeH₃OF + GeH₃⁻ + H₃O⁺ + 2 H₂O", "free_energy_at_25_C_kJ_per_mol": {"ωB97M-V": 139.2, "PBE0-D3(BJ)": 132.9, "r²SCAN-D4": 125.5, "LC-ωPBE-D3(BJ)": 151.2, "ωB97M-V in C-PCM": 147.6}, "energy_without_thermal_terms_by_ωB97M-V_kJ_per_mol": 100.3, "centre": "Ge2", "centre's_charge": 1.26, "centre's_neighbours": [{"atoms": "Ge2–Ge3", "group": "GeH₃, which leaves", "length_ang": 4.659, "bond_order": 0, "charge": -0.31}, {"atoms": "Ge2–F1", "group": "F", "length_ang": 1.809, "bond_order": 0.57, "charge": -0.58, "hydrogen_bonds_accepted": 1, "angle_from_the_leaving_atom": 75}, {"atoms": "Ge2–O5", "group": "OH", "length_ang": 1.791, "bond_order": 0.79, "charge": -0.82, "hydrogen_bonds_accepted": 1, "angle_from_the_leaving_atom": 46}, {"atoms": "Ge2–H8", "group": "H", "length_ang": 1.521, "bond_order": 0.93, "charge": -0.08, "angle_from_the_leaving_atom": 149}, {"atoms": "Ge2–H9", "group": "H", "length_ang": 1.524, "bond_order": 0.92, "charge": -0.09, "angle_from_the_leaving_atom": 86}], "imaginary_modes_counted_as_real_per_cm": ["16i"]}, {"point": "saddle 3", "what": "Between the two ends of its descents, H18 moves from O6 to Ge3.", "unstable_mode_per_cm": "769i", "that_mode_mostly_changes": ["O6–H18", "Ge3–H18"], "free_energy_at_25_C_kJ_per_mol": {"ωB97M-V": 135.3, "PBE0-D3(BJ)": 128.0, "r²SCAN-D4": 118.6, "LC-ωPBE-D3(BJ)": 143.9, "ωB97M-V in C-PCM": 141.2}, "energy_without_thermal_terms_by_ωB97M-V_kJ_per_mol": 103.0, "note": "By ωB97M-V, with the thermal terms, it lies under a neighbouring minimum, and so is no barrier from that side.", "centre": "Ge2", "centre's_charge": 1.26, "centre's_neighbours": [{"atoms": "Ge2–Ge3", "group": "GeH₃, which leaves", "length_ang": 4.659, "bond_order": 0, "charge": -0.18}, {"atoms": "Ge2–F1", "group": "F", "length_ang": 1.807, "bond_order": 0.57, "charge": -0.58, "hydrogen_bonds_accepted": 1, "angle_from_the_leaving_atom": 80}, {"atoms": "Ge2–O5", "group": "OH", "length_ang": 1.792, "bond_order": 0.79, "charge": -0.82, "hydrogen_bonds_accepted": 1, "angle_from_the_leaving_atom": 46}, {"atoms": "Ge2–H8", "group": "H", "length_ang": 1.521, "bond_order": 0.93, "charge": -0.08, "angle_from_the_leaving_atom": 153}, {"atoms": "Ge2–H9", "group": "H", "length_ang": 1.524, "bond_order": 0.92, "charge": -0.09, "angle_from_the_leaving_atom": 81}], "other_changing_bonds": [{"atoms": "Ge3–H18", "length_ang": 1.938, "bond_order": 0.45}, {"atoms": "O6–H18", "length_ang": 1.168, "bond_order": 0.46}], "other_imaginary_modes_counted_as_real_per_cm": ["39i"]}, {"point": "the products' complex", "molecules": "GeH₃OF + GeH₄ + 3 H₂O", "free_energy_at_25_C_kJ_per_mol": {"ωB97M-V": 12.4, "PBE0-D3(BJ)": 21.5, "r²SCAN-D4": 12.3, "LC-ωPBE-D3(BJ)": 12.5, "ωB97M-V in C-PCM": 17.2}, "energy_without_thermal_terms_by_ωB97M-V_kJ_per_mol": -21.8, "centre": "Ge2", "centre's_charge": 1.25, "centre's_neighbours": [{"atoms": "Ge2–Ge3", "group": "GeH₄, which leaves", "length_ang": 4.097, "bond_order": 0, "charge": 0.39}, {"atoms": "Ge2–F1", "group": "F", "length_ang": 1.8, "bond_order": 0.59, "charge": -0.61, "hydrogen_bonds_accepted": 0}, {"atoms": "Ge2–O6", "group": "OH", "length_ang": 1.785, "bond_order": 0.8, "charge": -0.86, "hydrogen_bonds_accepted": 1}, {"atoms": "Ge2–H8", "group": "H", "length_ang": 1.524, "bond_order": 0.92, "charge": -0.09}, {"atoms": "Ge2–H9", "group": "H", "length_ang": 1.526, "bond_order": 0.91, "charge": -0.1}]}], "barrier": {"at_25_C_kJ_per_mol": {"ωB97M-V": 149.9, "PBE0-D3(BJ)": 144.8, "r²SCAN-D4": 139.9, "LC-ωPBE-D3(BJ)": 161.9, "ωB97M-V in C-PCM": 163.5}, "range_over_the_methods_kJ_per_mol": 23.6, "that_range_as_percent_of_ωB97M-V's_barrier": 16, "by_ωB97M-V_it_runs": "from the separate reactants to saddle 2", "its_parts_by_ωB97M-V_kJ_per_mol": {"energy_in_a_vacuum": 147.1, "the_continuum": -40.7, "zero_point_energy": -0.2, "thermal_enthalpy": -0.8, "minus_T_times_entropy": 44.5}, "the_same_rise_by_the_structures'_B3LYP-D4_kJ_per_mol": 160.8}, "rates": [{"celsius": 25, "barrier_by_ωB97M-V_kJ_per_mol": 149.9, "log10_of_the_rate_per_second_in_pure_water": {"ωB97M-V": -13.5, "PBE0-D3(BJ)": -12.6, "r²SCAN-D4": -11.7, "LC-ωPBE-D3(BJ)": -15.6, "ωB97M-V in C-PCM": -15.9}}, {"celsius": 80, "barrier_by_ωB97M-V_kJ_per_mol": 158.7, "log10_of_the_rate_per_second_in_pure_water": {"ωB97M-V": -10.6, "PBE0-D3(BJ)": -9.9, "r²SCAN-D4": -9.1, "LC-ωPBE-D3(BJ)": -12.4, "ωB97M-V in C-PCM": -12.6}}, {"celsius": 160, "barrier_by_ωB97M-V_kJ_per_mol": 171.8, "log10_of_the_rate_per_second_in_pure_water": {"ωB97M-V": -7.8, "PBE0-D3(BJ)": -7.1, "r²SCAN-D4": -6.6, "LC-ωPBE-D3(BJ)": -9.2, "ωB97M-V in C-PCM": -9.4}}], "another_path": {"mechanism": "associative: the centre takes a new group, and the bond breaks afterwards", "points": ["the reactants' complex", {"point": "held point 1", "what": "No lower saddle was found for this part, in which Ge2–O4 forms. In its place this is the structure relaxed with Ge2–O4 held apart, from which DFT falls to the bonded side when it's let go.", "force_left_on_that_bond_eV_per_ang": 0.05, "free_energy_at_25_C_kJ_per_mol": {"ωB97M-V": 20.6, "PBE0-D3(BJ)": 22.4, "r²SCAN-D4": 21.9, "LC-ωPBE-D3(BJ)": 19.9, "ωB97M-V in C-PCM": 30.8}, "energy_without_thermal_terms_by_ωB97M-V_kJ_per_mol": -18.4, "note": "By ωB97M-V, with the thermal terms, it lies under a neighbouring minimum, and so is no barrier from that side.", "centre": "Ge2", "centre's_charge": 0.73, "centre's_neighbours": [{"atoms": "Ge2–Ge3", "group": "GeH₃, which leaves", "length_ang": 2.437, "bond_order": 0.97, "charge": 0.27}, {"atoms": "Ge2–F1", "group": "F", "length_ang": 1.84, "bond_order": 0.55, "charge": -0.59, "hydrogen_bonds_accepted": 1, "angle_from_the_leaving_atom": 104}, {"atoms": "Ge2–O4", "group": "OH₂", "length_ang": 3.458, "bond_order": 0, "charge": -0.84, "hydrogen_bonds_accepted": 0, "angle_from_the_leaving_atom": 78}, {"atoms": "Ge2–H8", "group": "H", "length_ang": 1.539, "bond_order": 0.94, "charge": -0.08, "angle_from_the_leaving_atom": 116}, {"atoms": "Ge2–H9", "group": "H", "length_ang": 1.534, "bond_order": 0.94, "charge": -0.09, "angle_from_the_leaving_atom": 119}], "other_imaginary_modes_counted_as_real_per_cm": ["7i"]}, {"point": "intermediate 3", "what": "an adduct", "molecules": "Ge₂H₇OF + 3 H₂O", "free_energy_at_25_C_kJ_per_mol": {"ωB97M-V": 17.5, "PBE0-D3(BJ)": 20.9, "r²SCAN-D4": 17.1, "LC-ωPBE-D3(BJ)": 19.0, "ωB97M-V in C-PCM": 16.6}, "energy_without_thermal_terms_by_ωB97M-V_kJ_per_mol": -28.3, "centre": "Ge2", "centre's_charge": 0.71, "centre's_neighbours": [{"atoms": "Ge2–Ge3", "group": "GeH₃, which leaves", "length_ang": 2.433, "bond_order": 0.97, "charge": 0.27}, {"atoms": "Ge2–F1", "group": "F", "length_ang": 1.903, "bond_order": 0.46, "charge": -0.63, "hydrogen_bonds_accepted": 1, "angle_from_the_leaving_atom": 98}, {"atoms": "Ge2–O7", "group": "OH₂", "length_ang": 2.425, "bond_order": 0.2, "charge": -0.75, "hydrogen_bonds_accepted": 0, "angle_from_the_leaving_atom": 86}, {"atoms": "Ge2–H8", "group": "H", "length_ang": 1.531, "bond_order": 0.94, "charge": -0.1, "angle_from_the_leaving_atom": 122}, {"atoms": "Ge2–H9", "group": "H", "length_ang": 1.534, "bond_order": 0.94, "charge": -0.09, "angle_from_the_leaving_atom": 119}]}, {"point": "saddle 4", "what": "Between the two ends of its descents, Ge2–Ge3 breaks and H15 moves from O5 to O4.", "unstable_mode_per_cm": "56i", "that_mode_mostly_changes": ["Ge2–Ge3"], "free_energy_at_25_C_kJ_per_mol": {"ωB97M-V": 156.2, "PBE0-D3(BJ)": 147.9, "r²SCAN-D4": 142.0, "LC-ωPBE-D3(BJ)": 165.8, "ωB97M-V in C-PCM": 167.0}, "energy_without_thermal_terms_by_ωB97M-V_kJ_per_mol": 114.2, "centre": "Ge2", "centre's_charge": 1.16, "centre's_neighbours": [{"atoms": "Ge2–Ge3", "group": "GeH₃, which leaves", "length_ang": 3.225, "bond_order": 0.22, "charge": -0.32}, {"atoms": "Ge2–F1", "group": "F", "length_ang": 1.83, "bond_order": 0.54, "charge": -0.63, "hydrogen_bonds_accepted": 0, "angle_from_the_leaving_atom": 169}, {"atoms": "Ge2–O5", "group": "OH", "length_ang": 1.819, "bond_order": 0.71, "charge": -0.8, "hydrogen_bonds_accepted": 1, "angle_from_the_leaving_atom": 90}, {"atoms": "Ge2–H8", "group": "H", "length_ang": 1.522, "bond_order": 0.91, "charge": -0.08, "angle_from_the_leaving_atom": 69}, {"atoms": "Ge2–H9", "group": "H", "length_ang": 1.519, "bond_order": 0.92, "charge": -0.08, "angle_from_the_leaving_atom": 86}], "other_changing_bonds": [{"atoms": "O4–H15", "length_ang": 1.079, "bond_order": 0.56}, {"atoms": "O5–H15", "length_ang": 1.389, "bond_order": 0.27}]}, "intermediate 2", "saddle 3", "the products' complex"], "barrier_at_25_C_kJ_per_mol": {"ωB97M-V": 156.2, "PBE0-D3(BJ)": 147.9, "r²SCAN-D4": 142.0, "LC-ωPBE-D3(BJ)": 165.8, "ωB97M-V in C-PCM": 167.0}}, "net_reaction": {"about": "That bond's reaction with the neutral reagent, between separate molecules in the continuum with no explicit water, each at 1 mol/L but for water, which is pure. Against eight measured equilibria, ωB97M-V's net reactions are 28 kJ/mol (109%) too favourable for the four in which HF replaces a borate's OH, and 6 (47%) off on average for the rest.", "smiles": "O + [F][GeH2][GeH3] >> [GeH4] + [OH][GeH2][F]", "free_energy_at_25_C_kJ_per_mol": {"ωB97M-V": -16.2, "PBE0-D3(BJ)": -5.4, "r²SCAN-D4": -16.0, "LC-ωPBE-D3(BJ)": -13.4, "CCSD(T)": -12.3, "ωB97M-V in C-PCM": -18.1}, "energy_without_thermal_terms_by_ωB97M-V_kJ_per_mol": -1.9}, "other_saddles_or_held_points": {"about": "These are the structures' own B3LYP-D4 energies, with no thermal terms, above the reactants' complex. None is on the paths above.", "list": [{"between": ["the reactants' complex", "intermediate 2"], "is_a_saddle": true, "energy_kJ_per_mol": 147.1, "changing_bonds_ang": ["Ge–Ge 3.25", "O–H 1.51", "O–H 1.03"]}, {"between": ["the products' complex", "an intermediate with the bond broken and a new group on the centre"], "is_a_saddle": true, "energy_kJ_per_mol": 150.3, "changing_bonds_ang": ["Ge–H 2.23", "O–H 1.03", "O–H 1.22", "O–H 1.20"]}, {"between": ["the reactants' complex", "the products' complex"], "is_a_saddle": true, "energy_kJ_per_mol": 154.7, "changing_bonds_ang": ["Ge–Ge 3.17", "Ge–H 2.54", "O–H 1.05", "O–H 1.06", "O–H 1.44", "O–H 1.47"]}]}, "starts_in_the_search": 8389, "series": ["Ge–GeH₃, with H or F on the centre, in which what changes is the number of F groups on the centre", "GeH₂F–GeH₃ with each etchant"], "structures_ang": {"the separate cluster": ["F -2.134 0.991 0.185", "Ge -0.422 1.012 -0.432", "Ge 0.600 -1.042 0.387", "H 0.129 2.326 0.151", "H -0.617 1.112 -1.956", "H 2.052 -1.108 -0.118", "H -0.192 -2.250 -0.141", "H 0.583 -1.040 1.926"], "the reactants' complex": ["F -0.916 1.738 -3.848", "Ge -0.689 0.531 -2.455", "Ge 0.627 1.850 -0.890", "O 1.938 -1.232 0.831", "O -1.847 -0.580 1.562", "O 0.479 -0.339 2.991", "O -0.410 -1.276 -0.619", "H -2.167 0.266 -2.132", "H 0.002 -0.597 -3.235", "H 2.077 1.330 -0.856", "H 0.026 1.761 0.523", "H 0.634 3.321 -1.350", "H 2.464 -0.503 0.468", "H 1.156 -1.295 0.232", "H -2.226 0.305 1.451", "H -1.066 -0.454 2.158", "H 0.572 -0.978 3.714", "H 1.082 -0.666 2.278", "H -1.017 -1.053 0.138", "H -0.719 -2.128 -0.964"], "saddle 1": ["F 2.346 2.720 0.707", "Ge 1.191 1.416 -0.236", "Ge 2.865 -0.342 -0.058", "O -2.584 0.686 -0.706", "O -0.139 0.102 -1.157", "O -2.720 -0.967 1.093", "O -0.513 -1.964 0.401", "H 0.119 1.583 0.855", "H 1.142 2.344 -1.463", "H 2.506 -1.302 1.100", "H 2.915 -1.185 -1.351", "H 4.282 0.211 0.212", "H -2.729 -0.167 0.326", "H -2.633 1.605 -0.396", "H -1.601 0.521 -0.971", "H 0.121 -0.095 -2.069", "H -1.801 -1.441 0.927", "H -2.683 -0.550 1.971", "H -0.286 -1.215 -0.244", "H 0.199 -1.961 1.059"], "intermediate 1": ["F 0.354 -1.235 -3.877", "Ge 0.781 -0.390 -2.133", "Ge -1.482 -0.764 -1.315", "O 1.267 0.508 -0.318", "O -0.696 0.368 2.700", "O 1.105 -1.066 1.741", "O -0.458 2.013 0.874", "H 1.890 -1.436 -1.910", "H 1.156 0.909 -2.869", "H -1.478 -1.397 0.092", "H -2.250 0.573 -1.215", "H -2.276 -1.695 -2.256", "H 2.139 0.927 -0.381", "H 0.230 1.484 0.330", "H -0.420 0.751 3.551", "H 0.055 -0.311 2.381", "H 0.771 -1.926 1.441", "H 1.233 -0.508 0.897", "H -0.664 1.145 1.946", "H -1.256 2.051 0.322"], "saddle 2": ["F 0.983 -1.078 -3.874", "Ge 1.167 -0.648 -2.114", "Ge 1.620 -0.310 1.188", "O -0.122 2.345 -0.101", "O -1.972 -0.345 2.112", "O -1.915 0.519 -0.310", "O -0.469 -1.213 -1.553", "H 1.195 0.868 -2.177", "H 2.301 -1.567 -1.689", "H 2.987 -0.349 2.012", "H 0.700 0.002 2.472", "H 1.366 -1.885 1.234", "H 0.597 1.699 0.112", "H 0.133 2.729 -0.956", "H -1.031 -0.267 2.379", "H -1.999 0.183 0.657", "H -1.273 1.320 -0.266", "H -1.390 -0.199 -0.817", "H -2.458 0.229 2.726", "H -0.420 -2.034 -1.035"], "intermediate 2": ["F -1.819 -1.573 -0.046", "Ge -0.969 -2.022 1.485", "Ge 2.306 -0.148 -1.248", "O -0.378 1.905 1.601", "O 0.258 -0.736 1.705", "O -0.065 1.979 -0.945", "O -2.147 0.634 -1.665", "H -2.010 -1.840 2.580", "H -0.331 -3.369 1.165", "H 2.342 -1.106 0.040", "H 2.292 -1.340 -2.302", "H 3.876 0.098 -1.280", "H -0.170 2.025 0.079", "H -0.148 0.951 1.747", "H -2.075 -0.188 -1.137", "H 1.025 -0.836 1.099", "H 0.276 2.413 2.106", "H 0.752 1.336 -1.111", "H -2.128 0.348 -2.592", "H -0.888 1.471 -1.283"], "saddle 3": ["F -2.022 -1.354 0.186", "Ge -0.992 -2.016 1.515", "Ge 2.269 -0.133 -1.228", "O -0.397 1.898 1.620", "O 0.259 -0.759 1.769", "O -0.005 1.965 -0.977", "O -2.107 0.588 -1.780", "H -1.898 -2.006 2.738", "H -0.401 -3.294 0.931", "H 2.349 -1.101 0.035", "H 2.219 -1.254 -2.339", "H 3.805 0.222 -1.309", "H -0.144 2.016 0.025", "H -0.162 0.950 1.774", "H -2.108 -0.154 -1.142", "H 1.005 -0.841 1.138", "H 0.241 2.411 2.139", "H 0.878 1.212 -1.112", "H -1.975 0.176 -2.648", "H -0.813 1.475 -1.334"], "the products' complex": ["F -2.802 2.527 1.865", "Ge -1.215 1.708 1.635", "Ge 1.681 -1.172 1.318", "O 1.149 1.189 -1.575", "O 0.353 -1.309 -2.415", "O -1.171 1.368 -0.117", "O -1.926 -1.099 -0.905", "H -0.177 2.782 1.937", "H -1.316 0.437 2.471", "H 2.246 -1.862 2.573", "H 2.614 -1.437 0.124", "H 0.279 -1.724 1.014", "H 1.903 1.119 -0.970", "H 1.594 0.344 1.570", "H 0.715 -0.418 -2.181", "H 0.189 -1.274 -3.370", "H 0.367 1.335 -0.989", "H -1.521 0.464 -0.352", "H -1.132 -1.266 -1.473", "H -1.832 -1.714 -0.161"], "held point 1": ["F -2.592 -1.074 0.280", "Ge -1.681 0.294 -0.547", "Ge 0.114 -0.845 -1.740", "O 0.408 2.924 -1.372", "O -0.667 -2.374 1.786", "O 1.941 1.440 0.402", "O 0.863 -0.141 2.382", "H -2.780 0.919 -1.424", "H -1.325 1.183 0.651", "H 1.142 -1.408 -0.748", "H 0.793 0.144 -2.703", "H -0.516 -1.997 -2.544", "H 0.357 2.381 -2.173", "H 0.920 2.369 -0.738", "H -1.421 -2.034 1.263", "H 0.316 -0.930 2.148", "H -0.183 -2.947 1.171", "H 2.505 0.850 -0.119", "H 1.514 0.852 1.072", "H 0.292 0.395 2.952"], "intermediate 3": ["F -2.629 0.774 -0.636", "Ge -0.798 1.106 -1.034", "Ge -0.171 -1.168 -1.632", "O 2.457 0.356 0.880", "O 0.327 -0.697 2.280", "O -2.308 -0.966 1.444", "O 1.551 1.642 -1.313", "H -0.463 1.696 0.339", "H -1.019 2.129 -2.155", "H -1.441 -2.027 -1.787", "H 0.730 -1.787 -0.551", "H 0.593 -1.148 -2.970", "H 2.911 0.939 1.507", "H 1.669 0.012 1.371", "H 0.243 -0.304 3.161", "H -0.600 -0.762 1.943", "H -2.435 -1.858 1.088", "H -2.540 -0.366 0.701", "H 1.967 1.183 -0.535", "H 1.958 1.246 -2.099"], "saddle 4": ["F -2.659 -1.966 1.513", "Ge -1.496 -1.243 0.299", "Ge 0.069 0.043 -2.210", "O 1.424 -0.087 2.159", "O -0.904 0.104 1.368", "O 2.346 -1.122 0.049", "O -1.340 2.466 0.195", "H -2.475 -0.773 -0.767", "H -0.483 -2.371 0.204", "H 1.299 0.460 -3.134", "H -0.643 1.477 -2.260", "H -0.813 -0.604 -3.365", "H 1.620 -0.874 -0.583", "H 1.474 -0.710 2.906", "H 0.392 0.009 1.861", "H -1.058 1.011 0.974", "H 3.143 -0.689 -0.300", "H 1.892 -0.526 1.338", "H -0.721 3.162 0.469", "H -1.068 2.234 -0.716"]}, "run_times": ["search by a learned potential (OrbMol-v2) plus a model of solvation, 2 runs (12 to 20 atoms): 287 to 1,065 s each on 16 vCPUs (AMD EPYC).", "convergence of saddles, with the descents to their ends, by B3LYP-D4 in C-PCM water, in PySCF, 7 runs (20 atoms): 320 to 1,785 s each on 8 vCPUs (AMD EPYC, Intel Xeon).", "relaxation of the lowest candidates by B3LYP-D4 in C-PCM water, in PySCF, 5 runs (20 atoms): 220 to 412 s each on 8 vCPUs (AMD EPYC, Intel Xeon).", "vibrations by B3LYP-D4 in C-PCM water, in PySCF, 10 runs (20 atoms): 280 to 511 s each on 16 vCPUs (AMD EPYC, Intel Xeon).", "def2-TZVPD single points in PySCF, in four functionals in SMD water, and in ωB97M-V also in C-PCM and a vacuum, 17 runs (3 to 20 atoms): 18 to 492 s each on 4 vCPUs (AMD EPYC, Intel Xeon).", "search by a learned potential (OrbMol-v2) plus a model of solvation, 4 runs (3 to 8 atoms): 10 to 151 s each on 4 vCPUs (AMD EPYC).", "relaxation of the lowest candidates by B3LYP-D4 in C-PCM water, in PySCF, 5 runs (3 to 12 atoms): 17 to 133 s each on 4 vCPUs (AMD EPYC).", "vibrations by B3LYP-D4 in C-PCM water, in PySCF, 5 runs (3 to 12 atoms): 7 to 235 s each on 4 vCPUs (AMD EPYC, Intel Xeon)."]}